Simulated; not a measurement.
{"formula": "HfRhSn", "space_group": "P-62c", "property": "optical response and colour of a metal", "method": {"name": "r²SCAN", "program": "dft", "known_error": "In our tests on 21 metals, its reflectance near 633 nm missed the measured one by 4 percentage points in the median, but by 19 to 28 in copper, TiN and AuAl₂, and in an earlier test by 38 in VN."}, "notes": ["The spectrum is that of independent particles, without local fields or spin–orbit coupling. The free electrons' damping isn't calculated, but taken as 0.1 eV. The transitions between bands are smeared by 0.1 eV, and their lifetimes, which would smooth peaks and dips, are left out.", "A reflectance is a flat surface's at normal incidence, and the colour is that of its mirror reflection in daylight. They and ε are means over polarisations. The film is free-standing and has that mean ε, and the sunlight is AM1.5G. The sphere is far smaller than the wavelength, and a value for a range is a mean over photon energy. The dip is the lowest clear local minimum from 390 to 750 nm, and its place is only rough.", "The lowest plasmon is taken as the first energy at which ε₁ rises through zero with an ε₂ under 2, or under 5 if that zero is sharp. The strongest peak of energy loss can lie far higher. Over 8 eV ε₁ often grazes zero, so the plasmon can be many eV wide, and another zero could have counted. Its energy hasn't been tested against measurement."], "structure": {"cell": {"a": 7.329, "c": 7.216}, "sites": [["Hf", "6h", 0.018, 0.406, 0.25], ["Rh", "2b", 0, 0, 0.25], ["Rh", "4f", "1/3", "2/3", 0.5373], ["Sn", "6g", 0.7295, 0, 0]], "relaxed_in": "r²SCAN", "starting_structure": "a calculated one from the Materials Project"}, "values": {"unscreened_plasma_energy_of_free_electrons_eV": 1.89, "least_unscreened_plasma_energy_over_polarisations_eV": 1.06, "polarisation_of_plasmon_and_onset": "along c", "lowest_plasmon_eV": 16.52, "interband_onset_eV": null, "reflectance_percent": {"450 nm": 50, "550 nm": 51, "633 nm": 51, "650 nm": 51}, "permittivity_at_633_nm": {"ε1": 12, "ε2": 23}, "dip_in_reflectance": {"wavelength_nm": 400, "reflectance_percent": 46}, "interband_ε2": {"0.5 eV": 26, "0.75 eV": 14, "1 eV": 20, "1.25 eV": 26, "1.5 eV": 21, "2 eV": 22, "3 eV": 16, "5 eV": 12}, "colour_CIELAB": {"L*": 77, "a*": -2, "b*": 1, "C*": 2}, "sunlight_absorbed_by_an_opaque_piece_percent": 48, "daylight_through_a_10_nm_film_percent": 19, "width_of_hyperbolic_range_eV": 0.0, "absorption_of_a_small_sphere_in_water_um2_per_um3": {"400 to 700 nm": 10, "700 to 1350 nm": 3.2}, "mean_interband_ε2_from_800_to_2500_nm": 21}, "ground_state": {"method": "r²SCAN", "program": "dft", "energy_above_hull_meV_per_atom": 0, "magnetic_order": "none"}, "notes_on_the_results": {"notes": ["The free electrons' plasma energy is 1.89 eV (1.1 across c and 2.9 along c). The plasmon is given for light polarised along c, where the crystal conducts best. That polarisation's ε₁ first rises through zero at 0.35 eV, but with an ε₂ of 52 that is too damped to count as a plasmon. The lowest zero that is sharp, or has little loss, is the plasmon at 16.52 eV.", "Up to 8 eV, the mean ε₂ of the transitions between bands has local peaks of 25 at 0.5 eV and 27 at 1.2 eV. For light polarised along c, the ε₂ of the transitions between bands is already over 1 at 0.3 eV, the lowest energy that is looked at, so no onset is given. A clear window, in which it stays under 1 just above the plasmon, is looked for only where the plasmon lies under 5 eV.", "At 633 nm, depending on the polarisation, it reflects 50% across c and 53% along c, a contrast of 3 points.", "The absorption of a small sphere of it in water has no strong, clear peak between 0.5 and 5 eV, but rises to 44 μm² per μm³ by 5 eV. The sphere's plasmon needs ε₁ near −3.5 and a small ε₂.", "From 3.83 eV to 4.55 eV, ε₁ is negative for one polarisation and positive for another, and that is the widest of several such stretches. But to count as hyperbolic it has to be larger in size than ε₂ in both, and no such range is 0.05 eV wide. Within that stretch it comes nearest at 3.96 eV, where ε is −2.0 + 16i across c and 2.3 + 16i along c."]}, "run_times": {"this_property": ["r²SCAN single point with independent-particle optics (18 atoms, 6×6×6 k-mesh, 158 empty bands): 90 min on 4 vCPUs (AMD EPYC)."]}}